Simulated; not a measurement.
{"formula": "LaMgIn2", "space_group": "Cmcm", "property": "relaxed structure and formation energy", "method": {"name": "r²SCAN", "program": "dft", "known_error": "On alloys and other crystals with few anions or none in our tests, it missed measured formation enthalpies by 0.05 eV per atom and volumes by 1.5% on average. Its competing phases and elements may have used any of our builds. Put on one zero, their energies agreed within 0.13 meV per atom in nine of ten, but about one magnetic run in fifty ended in another state."}, "notes": ["A learned potential took the relaxation's first steps, and DFT finished it. No distortion of lower symmetry was looked for, except any that an order of spins or orbitals brings, so the crystal may be unstable against one.", "The hull is built from a list of measured and predicted phases of these elements, in the same method. Most of those were relaxed by a learned potential and then loosely by DFT, which in a few left the potential's cell as it was.", "The states at the Fermi level are averaged over about 0.1 eV.", "The formation energy is relative to double hcp La, hcp Mg and tetragonal In."], "structure": {"cell": {"a": 4.926, "b": 11.875, "c": 7.381}, "sites": [["La", "4c", 0, 0.0903, 0.25], ["Mg", "4c", 0, 0.8001, 0.25], ["In", "8f", 0, 0.3815, 0.0518]], "relaxed_in": "r²SCAN", "before_relaxation": {"source": "a calculated one from the Alexandria database", "space_group": "Cmcm", "cell": {"a": 4.939, "b": 11.899, "c": 7.4}, "sites": [["La", "4c", 0, 0.0898, 0.25], ["Mg", "4c", 0, 0.8007, 0.25], ["In", "8f", 0, 0.3802, 0.05]]}}, "values": {"formation_energy_eV_per_atom": -0.509, "energy_above_hull_meV_per_atom": 30, "cohesive_energy_eV_per_atom": 3.12, "band_gap_eV": 0.0, "states_at_fermi_level_per_eV_per_atom": 0.52, "unenhanced_sommerfeld_coefficient_mJ_per_K2_per_mol_of_atoms": 1.23, "density_g_per_cm3": 6.04, "volume_Å3_per_atom": 26.99, "magnetic_order": "none", "dimensions_of_bonding": 3, "is_polar": false, "nearest_neighbours_Å": {"In–In": 2.92, "Mg–In": 3.02, "La–In": 3.34}, "neighbours": {"La": "10 In (4 at 3.34, 2 at 3.75 and 4 at 3.79 Å) and 5 Mg (1 at 3.45, 2 at 3.50 and 2 at 3.91 Å)", "Mg": "6 In (4 at 3.02 and 2 at 3.10 Å) and 5 La (1 at 3.45, 2 at 3.50 and 2 at 3.91 Å)", "In": "2 In at 2.92 and 2.93 Å, 3 Mg (2 at 3.02 and 1 at 3.10 Å) and 5 La (2 at 3.34, 1 at 3.75 and 2 at 3.79 Å)"}, "lowest_mixture_of_other_formulas": [{"formula": "LaMg2In2", "space_group": "I4/mmm", "share_of_atoms": 0.625, "formation_energy_eV_per_atom": -0.46, "structure_is_from": "OQMD"}, {"formula": "LaIn2", "space_group": "Imma", "share_of_atoms": 0.375, "formation_energy_eV_per_atom": -0.67, "structure_is_from": "the Materials Project"}], "energy_above_that_mixture_meV_per_atom": 30}, "notes_on_the_results": {"notes": ["Another structure of this formula, one from Alexandria in space group P4/mmm, lies 6 meV per atom above the crystal.", "No lower state came from starting with parallel or opposed spins."]}, "run_times": {"relaxation_and_ground_state": ["The learned potential PET-MAD, first guess at the structure, which DFT may not use (8 atoms): 14 s on 4 vCPUs (Intel Xeon).", "r²SCAN single point, 7 runs (8 atoms): from 9 s (160 k-points, light settings) to 23 s (160 k-points, spin-polarised, light settings) on 4 vCPUs (AMD EPYC), summing to 1.8 min.", "r²SCAN single point, 4 runs (16 atoms, spin-polarised, light settings): from 7 s (80 k-points) to 14 s (96 k-points) on 16 vCPUs, summing to 42 s.", "r²SCAN relaxation, 2 runs (8 atoms): 13 s (192 k-points, 6 steps) and 14 s (480 k-points, 4 steps) on 16 vCPUs (Intel Xeon).", "r²SCAN single point with band energies (8 atoms, 240 k-points, bands at 172 k-points): 10 s on 16 vCPUs (AMD EPYC).", "Together these used 29 vCPU-minutes."]}}